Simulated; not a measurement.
{"formula": "Cu3GeTe4", "space_group": "Pmn2_1", "property": "Bader charges", "method": {"name": "r²SCAN+rVV10, with Bader's analysis of the density", "program": "our DFT code", "known_error": "In our tests on over 100 crystals, our DFT code's and VASP's mean charges of an element differed by 0.01 e in the median, and by about 0.3 e at most, in perchlorates, where our DFT code's match a calculation with all the electrons."}, "notes": ["A Bader charge is not an oxidation state: in a salt it's usually smaller, and in an alloy it also counts how the atoms share the space.", "Our own script averages the atoms' charges, and gives any maximum of the density on a bond between two like atoms of a non-metal or metalloid to those atoms.", "Electrons between the atoms, as in an electride, count as an atom's unless the density has a maximum there.", "The values leave out spin–orbit coupling."], "values": {"mean_charges_e": {"Cu": 0.2, "Ge": 0.39, "Te": -0.25}, "mean_basin_volumes_Å3": {"Cu": 16.5, "Ge": 21.0, "Te": 33.9}}, "structure": {"cell": {"a": 8.293, "b": 7.165, "c": 6.928}, "sites": [["Cu", "2a", 0, 0.164, 0], ["Cu", "4b", 0.2498, 0.6686, 0.0012], ["Ge", "2a", 0, 0.8356, 0.4994], ["Te", "2a", 0, 0.1778, 0.3651], ["Te", "2a", 0, 0.8307, 0.8802], ["Te", "4b", 0.2437, 0.3388, 0.8665]], "relaxed_in": "r²SCAN+rVV10", "starting_structure": "a calculated one from the Open Quantum Materials Database"}, "ground_state": {"method": "r²SCAN+rVV10", "program": "our DFT code", "energy_above_hull_meV_per_atom": 9, "magnetic_order": "none"}, "notes_on_the_results": {"notes": ["The remaining notes are on the crystal's structure and ground state.", "The crystal lies 9 meV per atom above another structure of this formula, one built by analogy with a form of Cu₃SiTe₄, in space group I-42m."]}, "run_times": {"this_property": ["Our DFT code, r²SCAN+rVV10 single point with Bader charges (16 atoms, 216 k-points): 97 s on 16 vCPUs (Intel Xeon)."]}}